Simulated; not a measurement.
{"formula": "La5Si2C2", "space_group": "Pbam", "property": "relaxed structure and formation energy", "method": {"name": "r²SCAN", "program": "dft", "known_error": "On alloys and other crystals with few anions or none in our tests, it missed measured formation enthalpies by 0.05 eV per atom and volumes by 1.5% on average. Its competing phases and elements may have used any of our builds. Put on one zero, their energies agreed within 0.13 meV per atom in nine of ten, but about one magnetic run in fifty ended in another state."}, "notes": ["A learned potential took the relaxation's first steps, and DFT finished it. No distortion of lower symmetry was looked for, except any that an order of spins or orbitals brings, so the crystal may be unstable against one.", "The hull is built from a list of measured and predicted phases of these elements, in the same method. Most of those were relaxed by a learned potential and then loosely by DFT, which in a few left the potential's cell as it was.", "The states at the Fermi level are averaged over about 0.1 eV.", "A label such as La1 counts that element's sites, in the structure's order.", "Our list of phases has no other structure of this formula, so none was compared.", "r²SCAN can give a metal moments that are too large, or that the real one lacks, and can choose the wrong order."], "values": {"formation_energy_eV_per_atom": -0.548, "energy_above_hull_meV_per_atom": 0, "cohesive_energy_eV_per_atom": 5.46, "band_gap_eV": 0.0, "states_at_fermi_level_per_eV_per_atom": 0.16, "unenhanced_sommerfeld_coefficient_mJ_per_K2_per_mol_of_atoms": 0.37, "density_g_per_cm3": 5.62, "volume_Å3_per_atom": 25.45, "magnetic_order": "antiferromagnetic", "kind_of_order_is_decided_in_this_method": true, "net_moment_μB_per_formula_unit": 0.0, "dimensions_of_bonding": 3, "is_polar": false, "nearest_neighbours_Å": {"C–C": 1.38, "La–C": 2.42, "La–Si": 3.11}, "neighbours": {"La1": "4 Si at 3.11 Å and 8 La (4 at 3.58, 2 at 3.80 and 2 at 4.01 Å)", "La2": "1 C at 2.42 Å, 4 Si (2 at 3.19 and 2 at 3.20 Å) and 10 La at 3.80 to 4.22 Å", "La3": "4 C at 2.76 Å, 5 La (1 at 3.16, 2 at 3.58 and 2 at 3.85 Å) and 3 Si (1 at 3.38, 1 at 3.60 and 1 at 3.88 Å)", "Si": "9 La at 3.11 to 3.88 Å", "C": "1 C at 1.38 Å and 5 La (1 at 2.42 and 4 at 2.76 Å)"}, "lowest_mixture_of_other_formulas": [{"formula": "La4Si3", "space_group": "I-43d", "share_of_atoms": 0.518, "formation_energy_eV_per_atom": -0.762, "structure_is_by_analogy": true}, {"formula": "LaC", "space_group": "P-1", "share_of_atoms": 0.37, "formation_energy_eV_per_atom": -0.287, "structure_is_from": "Alexandria"}, {"formula": "La2C", "space_group": "R-3m", "share_of_atoms": 0.111, "formation_energy_eV_per_atom": -0.223, "structure_is_by_analogy": true}], "energy_above_that_mixture_meV_per_atom": -21}, "structure": {"cell": {"a": 8.196, "b": 12.954, "c": 4.314}, "sites": [["La", "2a", 0, 0, 0], ["La", "4g", 0.1785, 0.2883, 0], ["La", "4h", 0.1655, 0.5625, 0.5], ["Si", "4h", 0.0399, 0.8286, 0.5], ["C", "4g", 0.0425, 0.4542, 0]], "relaxed_in": "r²SCAN", "before_relaxation": {"source": "a guess, made by putting other elements into another crystal's structure, and relaxing or resizing it with learned potentials", "space_group": "Pbam", "cell": {"a": 8.217, "b": 13.114, "c": 4.222}, "sites": [["La", "2a", 0, 0, 0], ["La", "4g", 0.1983, 0.2956, 0], ["La", "4h", 0.1487, 0.5782, 0.5], ["Si", "4h", 0.0123, 0.8241, 0.5], ["C", "4g", 0.0512, 0.4586, 0]]}}, "notes_on_the_results": {"notes": ["Through its 1 C, La2 shares corners with 4 La (La–C–La 102 to 106°). Through its 4 C, La3 shares a face with 1 La, edges with 4 La, and corners with 4 La (La–C–La 102 to 106°). That count leaves out Si.", "The formation energy is relative to double hcp La, diamond Si and graphite.", "It has no gap, as the valence and conduction bands overlap, by at least 0.28 eV."]}, "run_times": {"relaxation_and_ground_state": ["The learned potential PET-MAD, first guess at the structure, which DFT may not use (18 atoms): 14 s on 4 vCPUs (AMD EPYC).", "r²SCAN single point, 2 runs (18 atoms): 20 s (72 k-points, light settings) and 29 s (30 k-points, spin-polarised) on 4 vCPUs (AMD EPYC).", "r²SCAN single point, 9 runs (spin-polarised): from 10 s (18 atoms, 72 k-points, light settings) to 46 s (36 atoms, 48 k-points, light settings) on 16 vCPUs (AMD EPYC), summing to 3.7 min.", "r²SCAN relaxation (18 atoms, 84 k-points, spin-polarised, 6 steps): 39 s on 16 vCPUs (AMD EPYC).", "r²SCAN single point with band energies, 3 runs (18 atoms, 210 k-points, spin-polarised): from 49 s (bands at 19 k-points) to 76 s (bands at 159 k-points) on 16 vCPUs (AMD EPYC), summing to 3.1 min.", "Together these used 2.0 vCPU-hours."]}}